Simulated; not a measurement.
{"formula": "GeS", "space_group": "Pmma", "property": "lattice thermal conductivity", "of": {"temperature_K": 300}, "method": {"name": "harmonic phonons by finite displacements in r²SCAN+rVV10", "program": "Our DFT code for the forces and phonopy 4.13 for the interpolation, with our own scripts for the force constants and sums", "known_error": "In our tests of r²SCAN, 11 of 136 crystals with a measured structure had an imaginary mode, and in 7 crystals whose lowest mode was at 20i to 73i cm⁻¹, VASP's lay within 9 cm⁻¹ of it."}, "notes": ["The electrons are smeared by 0.15 eV, which weakens any anomaly that comes from the Fermi surface.", "In a metal an imaginary mode can depend on the functional: in our test on a compound without moments, one of about 70i cm⁻¹ in r²SCAN was a real 75 in PBEsol.", "The k-points can move a metal's low modes far: in our tests a denser mesh raised one by half in one metal, and made a large imaginary one real in another.", "Wavevectors q are in the reciprocal axes of the conventional cell."], "caution": "The crystal's structure or ground state is in some doubt; see the notes after the results.", "values": {"conductivity_W_per_m_K": null}, "structure": {"cell": {"a": 4.137, "b": 3.41, "c": 7.447}, "sites": [["Ge", "2e", 0.25, 0, 0.0912], ["S", "2f", 0.25, 0.5, 0.2855]], "relaxed_in": "r²SCAN+rVV10", "starting_structure": "a calculated one from the Alexandria database"}, "ground_state": {"method": "r²SCAN+rVV10", "program": "our DFT code", "energy_above_hull_meV_per_atom": 50, "magnetic_order": "none"}, "notes_on_the_results": {"notes": ["No conductivity was calculated, since the Boltzmann equation needs every phonon to be real.", "There are imaginary modes at 2 of the 8 wavevectors that were calculated. The lowest calculated mode is 19i cm⁻¹ at q = (0, 0, 1/2). It has 69% of its kinetic energy on Ge and 31% on S, and moves the atoms mostly along b. So the crystal, as calculated, would probably distort at 0 K, unless zero-point motion prevents it. Heat can make such a structure stable, which harmonic phonons can't show.", "The remaining notes are on the crystal's structure and ground state.", "Another structure of this formula, a measured one (COD 2107064) in space group Pnma, lies 30 meV per atom below the crystal.", "The ground state's bands, in r²SCAN+rVV10, touch or overlap only slightly, and that functional can close a real gap."]}, "run_times": {"this_property": ["Our DFT code, r²SCAN+rVV10 single point (4 atoms, 1,280 k-points): 24 s on 4 vCPUs (AMD EPYC).", "Our DFT code, r²SCAN+rVV10 single point, 29 runs: from 12 s (4 atoms, 2,880 k-points) to 54 s (8 atoms, 1,440 k-points) on 16 vCPUs (AMD EPYC), summing to 13 min.", "phonopy, phonon spectrum and thermal properties from given force constants (4 atoms): 1 s on 4 vCPUs (AMD EPYC).", "phonopy, phonon density of states from given force constants (4 atoms): 2 s on 4 vCPUs (AMD EPYC).", "Together these used 3.4 vCPU-hours."]}}